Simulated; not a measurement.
{"formula": "KZnCrF6", "space_group": "P-31c", "property": "relaxed structure and formation energy", "method": {"name": "r²SCAN+U (U = 1 eV on Cr)", "program": "dft", "known_error": "On oxides and halides with a U in our tests, it missed measured formation enthalpies by 0.03 eV per atom and volumes by 1% on average. Its competing phases and elements may have used any of our builds. Put on one zero, their energies agreed within 0.13 meV per atom in nine of ten, but about one magnetic run in fifty ended in another state."}, "notes": ["A learned potential took the relaxation's first steps, and DFT finished it. No distortion of lower symmetry was looked for, except any that an order of spins or orbitals brings, so the crystal may be unstable against one.", "The hull is built from a list of measured and predicted phases of these elements, in the same method. Most of those were relaxed by a learned potential and then loosely by DFT, which in a few left the potential's cell as it was.", "The energies of the metals with a U, and of O₂, F₂ and Cl₂, each have a shift that is fitted to measured formation enthalpies.", "In our tests on fluorides of Cr and Co, the method favoured the metal's higher valence by about 0.2 eV per metal atom, which bears on the energy above the hull.", "The formation energy is relative to bcc K, hcp Zn, Cr's fitted energy and F₂'s fitted energy.", "Our list of phases has no other structure of this formula, so none was compared.", "In our tests on five chlorides and bromides, the gap in r²SCAN with a U was up to 1.5 eV too narrow. We have tested no fluoride, whose gap may be several eV too narrow.", "r²SCAN+U can choose the wrong magnetic order, or give one to a crystal that really has none."], "caution": "Some of these results are doubtful; see the notes after them.", "structure": {"cell": {"a": 5.266, "c": 11.407}, "sites": [["K", "2b", 0, 0, 0], ["Zn", "2c", "1/3", "2/3", 0.25], ["Cr", "2d", "2/3", "1/3", 0.25], ["F", "12i", 0.0168, 0.3802, 0.6563]], "relaxed_in": "r²SCAN+U (U = 1 eV on Cr)", "before_relaxation": {"source": "a calculated one from the Alexandria database", "space_group": "P-31c", "cell": {"a": 5.397, "c": 11.367}, "sites": [["K", "2b", 0, 0, 0], ["Zn", "2c", "1/3", "2/3", 0.25], ["Cr", "2d", "2/3", "1/3", 0.25], ["F", "12i", 0.0167, 0.3829, 0.6545]]}}, "values": {"formation_energy_eV_per_atom": -2.941, "energy_above_hull_meV_per_atom": 3, "band_gap_eV": 4.2, "gap_is_direct": false, "least_direct_gap_eV": 4.22, "density_g_per_cm3": 3.28, "volume_Å3_per_atom": 15.22, "magnetic_order": "ferromagnetic", "kind_of_order_is_decided_in_this_method": false, "net_moment_μB_per_formula_unit": 3.0, "dimensions_of_bonding": 3, "is_polar": false, "nearest_neighbours_Å": {"Cr–F": 1.92, "Zn–F": 2.04, "K–F": 2.65}, "neighbours": {"K": "6 F at 2.65 Å [KF₆ octahedron, angles 80 to 100°]", "Zn": "6 F at 2.04 Å [ZnF₆ octahedron, angles 77 to 95°]", "Cr": "6 F at 1.92 Å [CrF₆ octahedron, angles 82 to 94°]", "F": "1 Cr at 1.92 Å, 1 Zn at 2.04 Å (Cr–F–Zn 100°) and 1 K at 2.65 Å"}, "shortest_distances_of_other_pairs_Å": {"Zn–Cr": 3.04}, "lowest_mixture_of_other_formulas": [{"formula": "KCrF4", "space_group": "Pnma", "share_of_atoms": 0.667, "formation_energy_eV_per_atom": -3.113, "structure_is_from": "the Materials Project"}, {"formula": "ZnF2", "space_group": "P4_2/mnm", "share_of_atoms": 0.333, "formation_energy_eV_per_atom": -2.605, "structure_is_from": "the Materials Project"}], "energy_above_that_mixture_meV_per_atom": 3}, "notes_on_the_results": {"notes": ["The lowest orders that were compared lie within 1 meV per magnetic atom of each other, so in this method the crystal would order only below about 10 K, if at all, unless other pairs of spins couple more strongly.", "Through its 6 F, Zn shares edges with 3 Cr. Through its 6 F, Cr shares edges with 3 Zn. That count leaves out K.", "The magnetic order is undecided, since the lowest states are too close to rank with confidence.", "Occupations of the d shells' natural orbitals, out of 1 for each spin, with U = 1 eV on Cr: Cr, majority 0.97 × 3, 0.24 × 2 and minority 0.20 × 2, 0.09 × 2, 0.08.", "The band gap is indirect, from M to a point near k = (0.67, −0.33, 0.17). Both edges of the gap belong to the majority spin. The least direct gap within one spin lies at M. Here k is in the reciprocal axes of the conventional cell."]}, "run_times": {"relaxation_and_ground_state": ["The learned potential PET-OMat, first guess at the structure, which DFT may not use (18 atoms): 8 s on 4 vCPUs (AMD EPYC).", "r²SCAN+U single point, 5 runs (18 atoms, spin-polarised): from 8 s (48 k-points, light settings) to 22 s (72 k-points, light settings) on 4 vCPUs, summing to 60 s.", "r²SCAN+U single point, 6 runs (spin-polarised): from 12 s (36 atoms, 25 k-points, light settings) to 24 s (36 atoms, 36 k-points, light settings) on 16 vCPUs, summing to 99 s.", "r²SCAN+U relaxation (18 atoms, 48 k-points, spin-polarised, 6 steps): 9 s on 16 vCPUs (AMD EPYC).", "r²SCAN+U single point (18 atoms, 48 k-points, light settings): 9 s on 4 vCPUs (AMD EPYC).", "r²SCAN+U single point with band energies, 2 runs (18 atoms, 196 k-points, spin-polarised): 14 s (bands at 37 k-points) and 16 s (bands at 31 k-points) on 16 vCPUs.", "Together these used 42 vCPU-minutes."]}}